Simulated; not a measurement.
{"formula": "Rb2SnBrCl5", "space_group": "I4mm", "property": "band gap", "method": {"name": "HSE06, without phonons or spin–orbit coupling, but for the values that name the coupling", "program": "dft", "known_error": "In our tests on 31 oxides and halides of Zn, Cd, Ga, In, Ge, Sn or Sb, HSE06's gap was nearly always narrower than the measured one, by 0.55 eV on average."}, "notes": ["The change that spin–orbit coupling makes to the gap is from HSE06 made self-consistent with it."], "structure": {"cell": {"a": 7.16, "c": 10.134}, "sites": [["Rb", "4b", 0, 0.5, 0], ["Sn", "2a", 0, 0, 0.2499], ["Br", "2a", 0, 0, 0.5057], ["Cl", "2a", 0, 0, 0.0087], ["Cl", "8c", 0.2417, 0.2417, 0.2503]], "relaxed_in": "r²SCAN+rVV10", "starting_structure": "a calculated one from the Alexandria database"}, "values": {"band_gap_eV": 3.3, "gap_type": "direct", "valence_top_at": "Γ", "conduction_bottom_at": "Γ", "least_direct_gap_eV": 3.3, "band_gap_with_spin_orbit_eV": 3.19, "least_direct_gap_with_spin_orbit_eV": 3.19}, "ground_state": {"method": "r²SCAN+rVV10", "program": "dft", "energy_above_hull_meV_per_atom": 4, "band_gap_eV": 2.51, "band_gap_with_spin_orbit_eV": 2.42, "magnetic_order": "none"}, "run_times": {"this_property": ["HSE06 single point with band energies (9 atoms, 75 k-points, bands at 4 k-points): 28 s on 16 vCPUs (AMD EPYC).", "HSE06 single point (9 atoms, 16 k-points): 9 s on 16 vCPUs (Intel Xeon).", "HSE06+SOC single point (9 atoms, 16 k-points): 39 s on 16 vCPUs (AMD EPYC).", "Together these used 20 vCPU-minutes."]}}